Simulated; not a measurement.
{"formula": "C12H16I3KMnO15", "space_group": "P1", "property": "effective masses", "method": {"name": "r²SCAN+U+rVV10 without spin–orbit coupling or phonons, as the bare bands' conductivity masses, averaged over each edge's carriers at 300 K", "program": "The DFT code and BoltzTraP2 26.3.1"}, "notes": ["A carrier's mass is the harmonic mean over directions.", "The distance to the next band is the least at one k-point, among the states within 0.1 eV of the edge.", "A density-of-states mass is that of one band with both spins which would hold as many carriers.", "Spin–orbit coupling on its heavy atoms can change the masses markedly.", "The moments are held in their order, which a real crystal may have lost at 300 K. Another order, even of nearly the same energy, can halve or double a heavy mass.", "Values are capped at 50 mₑ. A heavier mass is only rough, and the interpolation's noise can make it far too light.", "These masses can depend strongly on the U, and with the same U two codes differed by a quarter in one of our tests. Real carriers in such a crystal may hop as small polarons, which are left out.", "Coordinates of k are in the reciprocal axes of the conventional cell.", "The remaining notes are on the crystal's structure and ground state.", "In our tests on oxides of divalent Mn or Ni, the gap in r²SCAN with a U was mostly too narrow, by up to 1.8 eV.", "With spin–orbit coupling a gap in r²SCAN+U+rVV10 is usually too narrow, so it needn't be nearer the real one than the gap without.", "r²SCAN+U+rVV10 can choose the wrong magnetic order, or give one to a crystal that really has none."], "caution": "Some of these results are doubtful; see the notes after them.", "values": {"electron_mass_mₑ": 14, "electron_masses_by_direction_mₑ": {"at 20° from [101]": 5.9, "at 15° from [10−1]": 24, "normal to the ac plane": "over 50"}, "electron_density_of_states_mass_mₑ": 11, "effective_density_of_conduction_states_at_300_K_per_cm3": 9.5e+20, "conduction_bottom_at": "zone-boundary point k = (0, 0, 0.5)", "distance_to_the_next_conduction_band_of_its_spin_eV": 1.47, "distance_to_the_conduction_bottom_of_the_other_spin_eV": 0.0, "hole_mass_mₑ": 1.8, "hole_masses_by_direction_mₑ": {"along a": 0.62, "at 3° from the normal to the ab plane": 12, "normal to the ac plane": "over 50"}, "hole_density_of_states_mass_mₑ": 4.0, "effective_density_of_valence_states_at_300_K_per_cm3": 2e+20, "valence_top_at": "zone-boundary point k = (0.5, 0, −0.5)", "distance_to_the_next_valence_band_of_its_spin_eV": 0.38, "distance_to_the_valence_top_of_the_other_spin_eV": 0.0}, "structure": {"cell": {"a": 5.752, "b": 9.037, "c": 10.891, "alpha": 92.43, "beta": 92.36, "gamma": 97.21}, "sites": [["K", "1a", -0.0027, 0.0049, -0.003], ["Mn", "1a", 0.6181, 0.0968, 0.7326], ["H", "1a", 0.0656, 0.0039, 0.6996], ["H", "1a", 0.0844, 0.6407, 0.9173], ["H", "1a", 0.1377, 0.6528, 0.7157], ["H", "1a", 0.1423, 0.0216, 0.2883], ["H", "1a", 0.1585, 0.2713, 0.3025], ["H", "1a", 0.2701, 0.3443, 0.0066], ["H", "1a", 0.3975, 0.3648, 0.8149], ["H", "1a", 0.4405, 0.4218, 0.1883], ["H", "1a", 0.4835, 0.9571, 0.9577], ["H", "1a", 0.5043, -0.0106, 0.3936], ["H", "1a", 0.523, 0.3284, 0.4207], ["H", "1a", 0.463, 0.1324, 0.9658], ["H", "1a", 0.7054, 0.4957, 0.9132], ["H", "1a", 0.8357, 0.0858, 0.5025], ["H", "1a", 0.8011, 0.491, 0.6389], ["H", "1a", 0.9078, 0.7943, 0.5909], ["C", "1a", 0.2671, 0.0739, 0.5169], ["C", "1a", 0.303, 0.2167, 0.2678], ["C", "1a", 0.4292, 0.3013, 0.1663], ["C", "1a", 0.4975, 0.0923, 0.4499], ["C", "1a", 0.5049, 0.223, 0.3657], ["C", "1a", 0.6127, 0.7616, 0.7022], ["C", "1a", 0.6755, 0.2579, 0.1806], ["C", "1a", 0.738, 0.4366, 0.8268], ["C", "1a", 0.7788, 0.5484, 0.7274], ["C", "1a", 0.8719, 0.8036, 0.6893], ["C", "1a", 0.9555, 0.3576, 0.8464], ["C", "1a", 0.9758, 0.6788, 0.7549], ["O", "1a", 0.0091, 0.7207, 0.8812], ["O", "1a", 0.0809, 0.0391, 0.4531], ["O", "1a", 0.1417, 0.4362, 0.8874], ["O", "1a", 0.2263, 0.0696, 0.2213], ["O", "1a", 0.2799, 0.0951, 0.6325], ["O", "1a", 0.3373, 0.2629, 0.0467], ["O", "1a", 0.4676, 0.8482, 0.7046], ["O", "1a", 0.484, 0.0465, 0.9104], ["O", "1a", 0.5437, 0.3293, 0.7896], ["O", "1a", 0.5605, 0.6168, 0.7147], ["O", "1a", 0.6896, 0.1159, 0.5377], ["O", "1a", 0.7177, 0.2216, 0.2966], ["O", "1a", 0.8155, 0.2512, 0.1017], ["O", "1a", 0.9282, 0.9493, 0.7392], ["O", "1a", 0.9373, 0.2208, 0.8185], ["I", "1a", 0.2183, 0.5984, 0.4385], ["I", "1a", 0.498, 0.7347, 0.0816], ["I", "1a", 0.8716, 0.6737, 0.2626]], "relaxed_in": "r²SCAN+U+rVV10 (U = 1.7 eV on Mn)", "starting_structure": "a measured one from the Crystallography Open Database"}, "ground_state": {"method": "r²SCAN+U+rVV10", "program": "dft", "energy_above_hull_meV_per_atom": 160, "magnetic_order": "ferromagnetic", "kind_of_order_is_decided_in_this_method": false}, "notes_on_the_results": {"notes": ["Electrons, whose edge lies at the zone-boundary point k = (0, 0, 0.5): 5.88 mₑ at 20° from [101], 24.5 at 15° from [10−1] and 1200 normal to the ac plane, with a harmonic mean of 14.2. Their density-of-states mass, that of one band with both spins which would hold as many carriers as all their valleys do, is 11.3 mₑ. At the edge's own wavevector, the next band of its spin lies 1.56 eV higher. Among the states within 0.1 eV of the edge, that vertical distance falls to about 1.47 eV. The other spin's edge lies at about the same level.", "Holes, whose edge lies at the zone-boundary point k = (0.5, 0, −0.5): 0.62 mₑ along a, 11.7 at 3° from the normal to the ab plane and 3000 normal to the ac plane, with a harmonic mean of 1.76. Their density-of-states mass, that of one band with both spins which would hold as many carriers as all their valleys do, is 4.02 mₑ. At the edge's own wavevector, the next band of its spin lies 0.52 eV lower. Among the states within 0.1 eV of the edge, that vertical distance falls to about 0.38 eV. The other spin's edge lies at about the same level.", "The remaining notes are on the crystal's structure and ground state.", "The magnetic order is undecided, since the lowest states are too close to rank with confidence."], "on_the_method": {"known_error": "We have no test on magnets or on bands as narrow as its electrons', whose masses depend strongly on the functional and the U, and whose real carriers often hop as small polarons."}}, "run_times": {"this_property": ["r²SCAN+U+rVV10 single point with band energies, 6 runs (48 atoms, 80 k-points, spin-polarised): from 73 s (bands at 1 k-point) to 6.7 min (bands at 320 k-points) on 16 vCPUs (AMD EPYC), summing to 26 min.", "BoltzTraP2, band interpolation and Boltzmann transport (48 atoms, 5 bands, 571 irreducible k-points): 5 s on 4 vCPUs (AMD EPYC).", "Together these used 6.9 vCPU-hours."]}}